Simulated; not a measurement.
{"film": "amorphous In–Ga oxide (In:Ga = 1:5)", "defect": "one H in an oxygen vacancy", "method": "Plane-wave PAW DFT in VASP 6.6.1, with the potentials In_d, Ga_d_GW, Zn, O and H, at 450 eV, in a periodic amorphous cell of about 72 metal atoms, made self-consistent at the one k-point (¼, ¼, ¼). Each run begins with a rough one in PBEsol, which in a charged cell gives a BRMIX warning, as it starts from neutral atoms. Every run is a single point at a structure that r²SCAN relaxed in our DFT code, in a cell that a learned potential had quenched. A defect's structure is a minimum from a search about one site. It needn't be the lowest there, nor its charge the stable one. The cell has one defect for about 100 O, and a uniform background cancels any charge. Its O are matched to the perfect film's by the least movement, which also names any vacant site, and a distance from the defect is from the nearest of that site and its H. r²SCAN and LAK are meta-GGAs, and HSE06 is a screened hybrid. A hyperfine coupling, as ESR or ENDOR sees it, is between the cell's one unpaired electron and a nucleus, with the atoms at rest, scalar relativity and no spin–orbit coupling. It has an isotropic (Fermi contact) part and a dipolar one, and its principal values include both. The core's polarisation is included for O, and left out for the metals. The nuclear g-factors are 5.586 for ¹H, −0.758 for ¹⁷O, 1.231 for ¹¹⁵In, 1.344 for ⁶⁹Ga and 0.350 for ⁶⁷Zn, from PySCF's table. An atom's spin is that within its own sphere, so the atoms' spins add up to less than one, and H's small sphere holds only about 37% of a neutral H atom's. The spread is the share of the atoms over which the spin lies, by the participation ratio of their spins' sizes. The pattern's standard deviation is that in field of all the ESR lines together, resolved splittings included, from the couplings of all the cell's In, Ga and H, taken as those isotopes, over all directions, at a g of 2 and in a much greater field. It isn't one line's width, and where one nucleus gives most of it, ESR may see separate lines. In, Ga and Zn count as bonded to O within 2.65, 2.35 and 2.5 Å, and to H within 2.45, 2.2 and 2.25, and H to O within 1.3.", "film's_making": "The film is modelled by 8 cubic, periodic and stoichiometric cells of 180 atoms, with no surface and no hydrogen of their own. A learned potential cooled each from a melt, at 10 K/ps from 1,900 to 700 K, at no pressure. r²SCAN relaxed the cells to zero pressure, though a cube keeps a shear stress of about 1 GPa, and aged them: it put a vacancy (neutral, and +2) or a proton at each O, or a hydride beside each metal atom, relaxed, undid that and relaxed again, and kept any form that was over 0.04 eV lower with no O–O or metal–metal bond. A wider search can still find lower ones. A sputtered or ALD film isn't made so, and its structure may differ.", "known_errors": "Such a form is almost never the stable one, and many sites have none. Of about 2,100, 99% lay over the mean of the two neighbouring charges in HSE06, and a neutral H atom by 1.7 to 3.2 eV. In eight small radicals in r²SCAN, each element's largest principal values were on average within 3% of those of PySCF with all electrons. In another, whose spin lies in a p orbital of O, r²SCAN's isotropic part there was 50% too large, and HSE06's 4%. At a Zn with spin in its d shell, the core's term that is left out can exceed the isotropic coupling. In six defects' cells in r²SCAN, four k-points moved the largest isotropic coupling by at most 3%, though in three the gap closed, so a larger cell, which wasn't tried, might not hold the electron so. LAK's and HSE06's values are at r²SCAN's structure, and would differ at their own. No second code has repeated a film.", "lab_check": "Against the largest principal values at ten nuclei, of interstitial Zn in ZnSe, H in CaF₂, muonium in MgO and the radicals ZnH, GaO and InO, HSE06's median miss was 5%, with eight within 30%, which passes our bars of 15% and three quarters. r²SCAN's was 5%, and LAK's 6%. But the only Ga and In among them, in GaO and InO, were 46 and 68% too small in HSE06, 30 and 44% in r²SCAN, and 10 and 12% in LAK. We found no measured coupling of a vacancy, or in a film.", "series": "Hyperfine couplings: single H atoms in oxygen vacancies in amorphous In–Ga oxide (In:Ga = 1:5)", "cell": {"name": "cell 5, site 147", "atoms_with_no_defect": "In12 Ga60 O108", "side_Å": 12.96, "film's_density_g/cm³": 5.5}, "charge": "0", "hydrogen_is": "H on metal", "metals_about_the_vacant_site_in_the_perfect_film": "Ga3", "atoms_within_4_Å_of_the_defect_or_described_below,_by_their_numbers_in_this_cell,_xyz_in_Å": "the vacant site: -0.42 -0.46 0.00; H 179: 0.00 0.00 0.00; Ga 62: -0.88 1.42 -0.25; Ga 36: 0.68 -0.94 1.41; Ga 43: -1.57 -1.91 -0.58; O 78: 1.41 -2.26 0.30; O 130: 0.43 0.51 2.56; O 100: 0.48 1.82 -1.92; O 86: 0.31 2.63 0.59; O 72: -2.15 1.35 1.10; Ga 15: 1.53 0.37 -2.31; O 166: 0.29 -0.96 -2.74; O 127: -2.47 -1.07 -1.97; O 97: -0.46 -2.03 2.50; O 87: 2.85 -0.24 -1.13; O 92: -1.96 1.96 -1.66; O 85: -0.78 -3.35 -1.51; Ga 35: 1.11 2.26 2.23; O 144: 2.94 1.22 1.18; Ga 60: 0.69 -3.81 -0.55; Ga 63: -1.48 -0.57 -3.47; O 93: -2.82 -3.19 0.04; O 95: 2.38 -1.15 2.54; Ga 65: -1.63 1.81 2.84; Ga 29: 1.07 3.59 -0.73; Ga 64: 3.11 -2.07 -0.80; Ga 30: -2.48 -4.54 -1.27; Ga 18: -4.03 -2.12 -2.59", "electrons": "one more than O²⁻, OH⁻, H⁻ and H₂ need", "spin's_spread": {"r²SCAN": 0.019, "LAK": 0.019, "HSE06": 0.018}, "atom_with_the_most_spin_in_its_sphere": {"r²SCAN": "Ga 43", "LAK": "Ga 43", "HSE06": "Ga 43"}, "nuclei,_which_are_any_H_and_the_atoms_with_the_most_spin_or_contact_density": [{"nucleus": "¹H of atom 179", "neighbours_(and_how_many_O_each_metal_has)": "Ga at 1.69 Å (4 O), Ga at 1.82 Å (4 O); nearest O at 2.65 and 2.68 Å", "spin_in_s,_p_and_d": {"r²SCAN": "0.021 0.002 0.000", "LAK": "0.021 0.002 0.000", "HSE06": "0.019 0.002 0.000"}, "isotropic_coupling_MHz": {"r²SCAN": 85.5, "LAK": 83.9, "HSE06": 76.0}, "principal_values_MHz": {"r²SCAN": [78.2, 80.9, 97.3], "LAK": [76.5, 79.1, 96.0], "HSE06": [68.3, 71.0, 88.8]}}, {"nucleus": "⁶⁹Ga of atom 43", "neighbours": "O at 1.86, 1.89 and 1.89 Å; nearest metal Ga at 2.86 Å", "from_the_defect_Å": 1.94, "in_the_perfect_film": "O at 1.82, 1.85, 1.85 and 1.88 Å; nearest metal Ga at 2.88 Å", "moved_from_there_Å": 0.24, "spin_in_s,_p_and_d": {"r²SCAN": "0.196 0.152 -0.005", "LAK": "0.204 0.151 -0.007", "HSE06": "0.202 0.151 0.000"}, "isotropic_coupling_MHz": {"r²SCAN": 3863, "LAK": 4095, "HSE06": 3932}, "principal_values_MHz": {"r²SCAN": [3773, 3775, 4041], "LAK": [4000, 4001, 4284], "HSE06": [3839, 3841, 4115]}}, {"nucleus": "¹⁷O of atom 93", "neighbours_(and_how_many_O_each_metal_has)": "Ga at 1.89 Å (3 O), Ga at 1.91 Å (5 O), In at 2.04 Å (6 O)", "from_the_defect_Å": 3.63, "in_the_perfect_film": "Ga at 1.88 Å (4 O), Ga at 1.95 Å (5 O), In at 2.07 Å (6 O)", "moved_from_there_Å": 0.26, "spin_in_s,_p_and_d": {"r²SCAN": "0.007 0.050 0.000", "LAK": "0.007 0.055 0.000", "HSE06": "0.008 0.049 0.000"}, "isotropic_coupling_MHz": {"r²SCAN": -67.9, "LAK": -67.2, "HSE06": -66.9}, "principal_values_MHz": {"r²SCAN": [-57.0, -57.6, -89.0], "LAK": [-56.5, -56.8, -88.2], "HSE06": [-55.8, -56.7, -88.1]}}, {"nucleus": "¹⁷O of atom 85", "neighbours_(and_how_many_O_each_metal_has)": "Ga at 1.81 Å (5 O), Ga at 1.89 Å (3 O), Ga at 2.09 Å (5 O)", "from_the_defect_Å": 3.28, "in_the_perfect_film": "Ga at 1.81 Å (5 O), Ga at 1.85 Å (4 O), Ga at 2.13 Å (5 O)", "moved_from_there_Å": 0.12, "spin_in_s,_p_and_d": {"r²SCAN": "0.003 0.046 0.000", "LAK": "0.003 0.048 0.000", "HSE06": "0.004 0.047 0.000"}, "isotropic_coupling_MHz": {"r²SCAN": -29.9, "LAK": -31.3, "HSE06": -29.6}, "principal_values_MHz": {"r²SCAN": [-20.0, -20.4, -49.4], "LAK": [-21.7, -21.9, -50.4], "HSE06": [-19.3, -19.8, -49.6]}}, {"nucleus": "⁶⁹Ga of atom 62", "neighbours": "O at 1.85, 1.85, 1.89 and 2.19 Å; H at 1.69 Å; nearest metal Ga at 2.96 Å", "from_the_defect_Å": 1.69, "in_the_perfect_film": "O at 1.85, 1.85, 1.90, 1.90 and 2.23 Å; nearest metal Ga at 3.00 Å", "moved_from_there_Å": 0.1, "spin_in_s,_p_and_d": {"r²SCAN": "0.008 0.010 0.003", "LAK": "0.008 0.010 0.003", "HSE06": "0.008 0.010 0.004"}, "isotropic_coupling_MHz": {"r²SCAN": 155, "LAK": 146, "HSE06": 156}, "principal_values_MHz": {"r²SCAN": [147, 147, 171], "LAK": [138, 139, 162], "HSE06": [148, 149, 172]}}, {"nucleus": "⁶⁹Ga of atom 30", "neighbours": "O at 1.87, 1.88, 1.91, 1.91 and 2.09 Å; nearest metal Ga at 2.86 Å", "from_the_defect_Å": 4.74, "in_the_perfect_film": "O at 1.87, 1.88, 1.91, 1.95 and 2.13 Å; nearest metal Ga at 2.88 Å", "moved_from_there_Å": 0.1, "spin_in_s,_p_and_d": {"r²SCAN": "0.004 0.001 0.001", "LAK": "0.004 0.001 0.001", "HSE06": "0.004 0.001 0.001"}, "isotropic_coupling_MHz": {"r²SCAN": 86.7, "LAK": 73.6, "HSE06": 73.3}, "principal_values_MHz": {"r²SCAN": [85.2, 85.9, 88.8], "LAK": [72.0, 72.7, 76.0], "HSE06": [71.9, 72.6, 75.5]}}, {"nucleus": "⁶⁹Ga of atom 18", "neighbours": "O at 1.88, 1.90, 1.98, 1.98 and 2.01 Å; nearest metal Ga at 2.88 Å", "from_the_defect_Å": 4.74, "in_the_perfect_film": "O at 1.88, 1.90, 1.98, 1.99 and 2.00 Å; nearest metal Ga at 2.88 Å", "moved_from_there_Å": 0.04, "spin_in_s,_p_and_d": {"r²SCAN": "0.003 0.001 0.000", "LAK": "0.002 0.001 0.000", "HSE06": "0.002 0.001 0.000"}, "isotropic_coupling_MHz": {"r²SCAN": 50.8, "LAK": 44.2, "HSE06": 38.3}, "principal_values_MHz": {"r²SCAN": [49.7, 49.8, 53.0], "LAK": [43.0, 43.0, 46.6], "HSE06": [37.2, 37.2, 40.5]}}], "ESR_pattern's_standard_deviation_mT": {"whole": {"r²SCAN": 154.7, "LAK": 163.8, "HSE06": 157.3}, "without_the_nucleus_that_adds_most": {"r²SCAN": 9.7, "LAK": 8.1, "HSE06": 8.3}}, "run_times": ["r²SCAN single point with spin, and hyperfine couplings, in VASP (180 atoms): 2,109 s on 16 vCPUs (Intel Xeon).", "LAK single point with spin, and hyperfine couplings, in VASP (180 atoms): 2,824 s on 16 vCPUs (AMD EPYC).", "HSE06 single point with spin, and hyperfine couplings, in VASP (180 atoms): 5,031 s on 32 vCPUs (Intel Xeon)."]}